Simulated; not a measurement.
{"series": "on hydroxylated α-Al₂O₃(0001), with 15.3 bridging OH per nm²: M(OMe)₄ binds at O–H and loses OMe as MeOH", "what_changes": "the central atom M", "about": "These values are gathered from the members' own records, and the series may have further members that aren't given here. A pair of members is compared in the methods that have both. The methods disagree on it if two put it in opposite orders, each by more than any stated margin, and it's otherwise too close to tell if one is within that margin. Signs are counted likewise. A percentage is null where the mean size is within the margin. Agreement between methods doesn't show that they're right.", "quantities": [{"quantity": "the barrier from the lowest earlier minimum on the surface to the saddle, in eV", "methods_and_checks": ["Plane-wave PAW DFT on slabs in VASP 6.6.1, with no zero-point terms. A learned potential proposed the structures, r²SCAN+rVV10 converged them, and any other method is a single point on those. This sort of step missed our check against measurements. Against 4 measured apparent activation energies, of silanes with silica's OH and of water with Al–CH₃, with zero-point terms added, r²SCAN+rVV10 was off by 0.27 eV on average (31% of their mean size), and too low in 2. On the same structures the error was 0.26 eV (30%) in HSE06-D3(BJ), 0.28 eV (33%) in rev-vdW-DF2, 0.48 eV (56%) in RPBE. Of 5 differences over 0.3 eV between those cases, r²SCAN+rVV10 had the right sign in 3, and was off by 0.45 eV (55%) on average. One reference was measured in supercritical CO₂, and one is our slope through two measured rates. No barrier of a metal precursor, or on a nitride, was checked. As a rough test of energies, one molecule's ligand exchanges in r²SCAN+rVV10 released this share of a whole cycle's measured heat, which includes the film's condensation: 72% for Al₂O₃. These checks, and any counts of repeated searches, are from calculations in our DFT code, another code. On our DFT code's structures for 81 cases, VASP's barriers and energies differed from that code's by a mean 0.016 eV in r²SCAN+rVV10 (1.4% of their mean size), by 0.009 eV or less in HSE06-D3(BJ) and RPBE (under 1%), and by 0.031 eV in rev-vdW-DF2 (3%). In the 38 quickest of 64 cases that were repeated whole, r²SCAN+rVV10's values differed by a median 0.013 eV (1%). But three of those searches ended with another path or site, and had values up to fourfold, or 1.5 eV, apart. RPBE has no dispersion term, so can put a state that dispersion binds, as it does a large adsorbed molecule, far too high. The methods' agreement is therefore also counted without it."], "members": [{"member": "Ge", "note": "A path with no barrier was found."}, {"member": "Si", "r²SCAN+rVV10": 0.74, "HSE06-D3(BJ)": 0.77, "rev-vdW-DF2": 0.59, "RPBE": 1.34}, {"member": "Sn (monomer)", "note": "Its own record lists a doubt. Its largest rise ends at a product far above its lowest.", "r²SCAN+rVV10": 0.31, "HSE06-D3(BJ)": 0.35, "rev-vdW-DF2": 0.23, "RPBE": 0.33}, {"member": "Ti (monomer)", "note": "Its own record lists a doubt.", "r²SCAN+rVV10": 0.58, "HSE06-D3(BJ)": 0.68, "rev-vdW-DF2": 0.61, "RPBE": 1.13}, {"member": "Zr (monomer)", "r²SCAN+rVV10": 0.37, "HSE06-D3(BJ)": 0.33, "rev-vdW-DF2": 0.32, "RPBE": 0.34}], "agreement": {"margin": 0.03, "all methods but RPBE": {"on_each_member's_sign": {"agree": 4, "disagree": 0}, "on_each_pair's_order": {"agree": 4, "disagree": 0, "too_close_to_tell": 2}}, "all methods": {"on_each_member's_sign": {"agree": 4, "disagree": 0}, "on_each_pair's_order": {"agree": 4, "disagree": 0, "too_close_to_tell": 2}}, "HSE06-D3(BJ) against r²SCAN+rVV10": {"on_each_member's_sign": {"agree": 4, "disagree": 0}, "on_each_pair's_order": {"agree": 5, "disagree": 0, "too_close_to_tell": 1}, "mean_difference": 0.0325, "mean_absolute_difference_as_percent_of_the_mean_size": 10.5, "mean_absolute_difference_in_changes_between_members_as_percent_of_their_mean_size": 28.7}, "rev-vdW-DF2 against r²SCAN+rVV10": {"on_each_member's_sign": {"agree": 4, "disagree": 0}, "on_each_pair's_order": {"agree": 5, "disagree": 0, "too_close_to_tell": 1}, "mean_difference": -0.0625, "mean_absolute_difference_as_percent_of_the_mean_size": 15.5, "mean_absolute_difference_in_changes_between_members_as_percent_of_their_mean_size": 38.0}, "RPBE against r²SCAN+rVV10": {"on_each_member's_sign": {"agree": 4, "disagree": 0}, "on_each_pair's_order": {"agree": 5, "disagree": 0, "too_close_to_tell": 1}, "mean_difference": 0.285, "mean_absolute_difference_as_percent_of_the_mean_size": 60.0, "mean_absolute_difference_in_changes_between_members_as_percent_of_their_mean_size": 161.3}}}, {"quantity": "the largest rise on the whole way from the reactants to the products, any desorption included, in eV", "methods_and_checks": ["Plane-wave PAW DFT on slabs in VASP 6.6.1, with no zero-point terms. A learned potential proposed the structures, r²SCAN+rVV10 converged them, and any other method is a single point on those. This sort of step missed our check against measurements. Against 4 measured apparent activation energies, of silanes with silica's OH and of water with Al–CH₃, with zero-point terms added, r²SCAN+rVV10 was off by 0.27 eV on average (31% of their mean size), and too low in 2. On the same structures the error was 0.26 eV (30%) in HSE06-D3(BJ), 0.28 eV (33%) in rev-vdW-DF2, 0.48 eV (56%) in RPBE. Of 5 differences over 0.3 eV between those cases, r²SCAN+rVV10 had the right sign in 3, and was off by 0.45 eV (55%) on average. One reference was measured in supercritical CO₂, and one is our slope through two measured rates. No barrier of a metal precursor, or on a nitride, was checked. As a rough test of energies, one molecule's ligand exchanges in r²SCAN+rVV10 released this share of a whole cycle's measured heat, which includes the film's condensation: 72% for Al₂O₃. These checks, and any counts of repeated searches, are from calculations in our DFT code, another code. On our DFT code's structures for 81 cases, VASP's barriers and energies differed from that code's by a mean 0.016 eV in r²SCAN+rVV10 (1.4% of their mean size), by 0.009 eV or less in HSE06-D3(BJ) and RPBE (under 1%), and by 0.031 eV in rev-vdW-DF2 (3%). In the 38 quickest of 64 cases that were repeated whole, r²SCAN+rVV10's values differed by a median 0.013 eV (1%). But three of those searches ended with another path or site, and had values up to fourfold, or 1.5 eV, apart. RPBE has no dispersion term, so can put a state that dispersion binds, as it does a large adsorbed molecule, far too high. The methods' agreement is therefore also counted without it."], "members": [{"member": "Ge", "note": "No saddle was found. Its own record lists a doubt. Its path starts with one bond already parted, for which no saddle was located.", "r²SCAN+rVV10": 0.75, "HSE06-D3(BJ)": 0.71, "rev-vdW-DF2": 0.7, "RPBE": 1.07}, {"member": "Si", "r²SCAN+rVV10": 0.75, "HSE06-D3(BJ)": 0.77, "rev-vdW-DF2": 0.71, "RPBE": 1.76}, {"member": "Sn (monomer)", "note": "Its own record lists a doubt. Its largest rise ends at a product far above its lowest.", "r²SCAN+rVV10": 0.8, "HSE06-D3(BJ)": 0.68, "rev-vdW-DF2": 0.81, "RPBE": 0.33}, {"member": "Ti (monomer)", "note": "Its own record lists a doubt.", "r²SCAN+rVV10": 0.82, "HSE06-D3(BJ)": 0.76, "rev-vdW-DF2": 0.75, "RPBE": 1.52}, {"member": "Zr (monomer)", "r²SCAN+rVV10": 0.86, "HSE06-D3(BJ)": 0.69, "rev-vdW-DF2": 0.74, "RPBE": 0.62}], "agreement": {"margin": 0.03, "all methods but RPBE": {"on_each_member's_sign": {"agree": 5, "disagree": 0}, "on_each_pair's_order": {"agree": 1, "disagree": 5, "too_close_to_tell": 4}}, "all methods": {"on_each_member's_sign": {"agree": 5, "disagree": 0}, "on_each_pair's_order": {"agree": 1, "disagree": 8, "too_close_to_tell": 1}}, "HSE06-D3(BJ) against r²SCAN+rVV10": {"on_each_member's_sign": {"agree": 5, "disagree": 0}, "on_each_pair's_order": {"agree": 1, "disagree": 3, "too_close_to_tell": 6}, "mean_difference": -0.074, "mean_absolute_difference_as_percent_of_the_mean_size": 10.3, "mean_absolute_difference_in_changes_between_members_as_percent_of_their_mean_size": 158.6}, "rev-vdW-DF2 against r²SCAN+rVV10": {"on_each_member's_sign": {"agree": 5, "disagree": 0}, "on_each_pair's_order": {"agree": 5, "disagree": 1, "too_close_to_tell": 4}, "mean_difference": -0.054, "mean_absolute_difference_as_percent_of_the_mean_size": 7.3, "mean_absolute_difference_in_changes_between_members_as_percent_of_their_mean_size": 100.0}, "RPBE against r²SCAN+rVV10": {"on_each_member's_sign": {"agree": 5, "disagree": 0}, "on_each_pair's_order": {"agree": 2, "disagree": 6, "too_close_to_tell": 2}, "mean_difference": 0.264, "mean_absolute_difference_as_percent_of_the_mean_size": 68.8, "mean_absolute_difference_in_changes_between_members_as_percent_of_their_mean_size": 1344.8}}}, {"quantity": "the saddle's energy from the gas, in eV", "methods_and_checks": ["Plane-wave PAW DFT on slabs in VASP 6.6.1, with no zero-point terms. A learned potential proposed the structures, r²SCAN+rVV10 converged them, and any other method is a single point on those. This sort of step missed our check against measurements. Against 4 measured apparent activation energies, of silanes with silica's OH and of water with Al–CH₃, with zero-point terms added, r²SCAN+rVV10 was off by 0.27 eV on average (31% of their mean size), and too low in 2. On the same structures the error was 0.26 eV (30%) in HSE06-D3(BJ), 0.28 eV (33%) in rev-vdW-DF2, 0.48 eV (56%) in RPBE. Of 5 differences over 0.3 eV between those cases, r²SCAN+rVV10 had the right sign in 3, and was off by 0.45 eV (55%) on average. One reference was measured in supercritical CO₂, and one is our slope through two measured rates. No barrier of a metal precursor, or on a nitride, was checked. As a rough test of energies, one molecule's ligand exchanges in r²SCAN+rVV10 released this share of a whole cycle's measured heat, which includes the film's condensation: 72% for Al₂O₃. These checks, and any counts of repeated searches, are from calculations in our DFT code, another code. On our DFT code's structures for 81 cases, VASP's barriers and energies differed from that code's by a mean 0.016 eV in r²SCAN+rVV10 (1.4% of their mean size), by 0.009 eV or less in HSE06-D3(BJ) and RPBE (under 1%), and by 0.031 eV in rev-vdW-DF2 (3%). In the 38 quickest of 64 cases that were repeated whole, r²SCAN+rVV10's values differed by a median 0.013 eV (1%). But three of those searches ended with another path or site, and had values up to fourfold, or 1.5 eV, apart. RPBE has no dispersion term, so can put a state that dispersion binds, as it does a large adsorbed molecule, far too high. The methods' agreement is therefore also counted without it."], "members": [{"member": "Ge", "note": "A path with no barrier was found."}, {"member": "Si", "r²SCAN+rVV10": -0.14, "HSE06-D3(BJ)": -0.12, "rev-vdW-DF2": -0.17, "RPBE": 1.76}, {"member": "Sn (monomer)", "note": "Its own record lists a doubt. Its largest rise ends at a product far above its lowest.", "r²SCAN+rVV10": -1.79, "HSE06-D3(BJ)": -1.73, "rev-vdW-DF2": -1.65, "RPBE": 0.3}, {"member": "Ti (monomer)", "note": "Its own record lists a doubt.", "r²SCAN+rVV10": -0.84, "HSE06-D3(BJ)": -0.77, "rev-vdW-DF2": -0.61, "RPBE": 1.52}, {"member": "Zr (monomer)", "r²SCAN+rVV10": -1.71, "HSE06-D3(BJ)": -1.7, "rev-vdW-DF2": -1.46, "RPBE": 0.62}], "agreement": {"margin": 0.03, "all methods but RPBE": {"on_each_member's_sign": {"agree": 4, "disagree": 0}, "on_each_pair's_order": {"agree": 5, "disagree": 0, "too_close_to_tell": 1}}, "all methods": {"on_each_member's_sign": {"agree": 0, "disagree": 4}, "on_each_pair's_order": {"agree": 5, "disagree": 0, "too_close_to_tell": 1}}, "HSE06-D3(BJ) against r²SCAN+rVV10": {"on_each_member's_sign": {"agree": 4, "disagree": 0}, "on_each_pair's_order": {"agree": 5, "disagree": 0, "too_close_to_tell": 1}, "mean_difference": 0.04, "mean_absolute_difference_as_percent_of_the_mean_size": 3.6, "mean_absolute_difference_in_changes_between_members_as_percent_of_their_mean_size": 3.8}, "rev-vdW-DF2 against r²SCAN+rVV10": {"on_each_member's_sign": {"agree": 4, "disagree": 0}, "on_each_pair's_order": {"agree": 6, "disagree": 0}, "mean_difference": 0.148, "mean_absolute_difference_as_percent_of_the_mean_size": 14.5, "mean_absolute_difference_in_changes_between_members_as_percent_of_their_mean_size": 16.0}, "RPBE against r²SCAN+rVV10": {"on_each_member's_sign": {"agree": 0, "disagree": 4}, "on_each_pair's_order": {"agree": 6, "disagree": 0}, "mean_difference": 2.17, "mean_absolute_difference_as_percent_of_the_mean_size": 193.7, "mean_absolute_difference_in_changes_between_members_as_percent_of_their_mean_size": 27.8}}}, {"quantity": "the reaction energy, in eV", "methods_and_checks": ["Plane-wave PAW DFT on slabs in VASP 6.6.1, with no zero-point terms. A learned potential proposed the structures, r²SCAN+rVV10 converged them, and any other method is a single point on those. This sort of step missed our check against measurements. Against 4 measured apparent activation energies, of silanes with silica's OH and of water with Al–CH₃, with zero-point terms added, r²SCAN+rVV10 was off by 0.27 eV on average (31% of their mean size), and too low in 2. On the same structures the error was 0.26 eV (30%) in HSE06-D3(BJ), 0.28 eV (33%) in rev-vdW-DF2, 0.48 eV (56%) in RPBE. Of 5 differences over 0.3 eV between those cases, r²SCAN+rVV10 had the right sign in 3, and was off by 0.45 eV (55%) on average. One reference was measured in supercritical CO₂, and one is our slope through two measured rates. No barrier of a metal precursor, or on a nitride, was checked. As a rough test of energies, one molecule's ligand exchanges in r²SCAN+rVV10 released this share of a whole cycle's measured heat, which includes the film's condensation: 72% for Al₂O₃. These checks, and any counts of repeated searches, are from calculations in our DFT code, another code. On our DFT code's structures for 81 cases, VASP's barriers and energies differed from that code's by a mean 0.016 eV in r²SCAN+rVV10 (1.4% of their mean size), by 0.009 eV or less in HSE06-D3(BJ) and RPBE (under 1%), and by 0.031 eV in rev-vdW-DF2 (3%). In the 38 quickest of 64 cases that were repeated whole, r²SCAN+rVV10's values differed by a median 0.013 eV (1%). But three of those searches ended with another path or site, and had values up to fourfold, or 1.5 eV, apart. RPBE has no dispersion term, so can put a state that dispersion binds, as it does a large adsorbed molecule, far too high. The methods' agreement is therefore also counted without it."], "members": [{"member": "Ge", "note": "Its own record lists a doubt.", "r²SCAN+rVV10": -0.85, "HSE06-D3(BJ)": -0.98, "rev-vdW-DF2": -0.77, "RPBE": 0.26}, {"member": "Si", "r²SCAN+rVV10": -0.65, "HSE06-D3(BJ)": -0.8, "rev-vdW-DF2": -0.61, "RPBE": 0.42}, {"member": "Sn (monomer)", "note": "Its own record lists a doubt. Its largest rise ends at a product far above its lowest.", "r²SCAN+rVV10": -1.97, "HSE06-D3(BJ)": -2.03, "rev-vdW-DF2": -1.69, "RPBE": -0.32}, {"member": "Ti (monomer)", "note": "Its own record lists a doubt.", "r²SCAN+rVV10": -1.17, "HSE06-D3(BJ)": -1.29, "rev-vdW-DF2": -0.98, "RPBE": 0.27}, {"member": "Zr (monomer)", "r²SCAN+rVV10": -1.57, "HSE06-D3(BJ)": -1.71, "rev-vdW-DF2": -1.4, "RPBE": -0.08}], "agreement": {"margin": 0.03, "all methods but RPBE": {"on_each_member's_sign": {"agree": 5, "disagree": 0}, "on_each_pair's_order": {"agree": 10, "disagree": 0}}, "all methods": {"on_each_member's_sign": {"agree": 2, "disagree": 3}, "on_each_pair's_order": {"agree": 9, "disagree": 0, "too_close_to_tell": 1}}, "HSE06-D3(BJ) against r²SCAN+rVV10": {"on_each_member's_sign": {"agree": 5, "disagree": 0}, "on_each_pair's_order": {"agree": 10, "disagree": 0}, "mean_difference": -0.12, "mean_absolute_difference_as_percent_of_the_mean_size": 9.7, "mean_absolute_difference_in_changes_between_members_as_percent_of_their_mean_size": 6.0}, "rev-vdW-DF2 against r²SCAN+rVV10": {"on_each_member's_sign": {"agree": 5, "disagree": 0}, "on_each_pair's_order": {"agree": 10, "disagree": 0}, "mean_difference": 0.152, "mean_absolute_difference_as_percent_of_the_mean_size": 12.2, "mean_absolute_difference_in_changes_between_members_as_percent_of_their_mean_size": 17.6}, "RPBE against r²SCAN+rVV10": {"on_each_member's_sign": {"agree": 2, "disagree": 3}, "on_each_pair's_order": {"agree": 9, "disagree": 0, "too_close_to_tell": 1}, "mean_difference": 1.35, "mean_absolute_difference_as_percent_of_the_mean_size": 108.9, "mean_absolute_difference_in_changes_between_members_as_percent_of_their_mean_size": 45.8}}}, {"quantity": "the adsorption energy, in eV", "methods_and_checks": ["Plane-wave PAW DFT on slabs in VASP 6.6.1, with no zero-point terms. A learned potential proposed the structures, r²SCAN+rVV10 converged them, and any other method is a single point on those. This sort of step missed our check against measurements. Against 4 measured apparent activation energies, of silanes with silica's OH and of water with Al–CH₃, with zero-point terms added, r²SCAN+rVV10 was off by 0.27 eV on average (31% of their mean size), and too low in 2. On the same structures the error was 0.26 eV (30%) in HSE06-D3(BJ), 0.28 eV (33%) in rev-vdW-DF2, 0.48 eV (56%) in RPBE. Of 5 differences over 0.3 eV between those cases, r²SCAN+rVV10 had the right sign in 3, and was off by 0.45 eV (55%) on average. One reference was measured in supercritical CO₂, and one is our slope through two measured rates. No barrier of a metal precursor, or on a nitride, was checked. As a rough test of energies, one molecule's ligand exchanges in r²SCAN+rVV10 released this share of a whole cycle's measured heat, which includes the film's condensation: 72% for Al₂O₃. These checks, and any counts of repeated searches, are from calculations in our DFT code, another code. On our DFT code's structures for 81 cases, VASP's barriers and energies differed from that code's by a mean 0.016 eV in r²SCAN+rVV10 (1.4% of their mean size), by 0.009 eV or less in HSE06-D3(BJ) and RPBE (under 1%), and by 0.031 eV in rev-vdW-DF2 (3%). In the 38 quickest of 64 cases that were repeated whole, r²SCAN+rVV10's values differed by a median 0.013 eV (1%). But three of those searches ended with another path or site, and had values up to fourfold, or 1.5 eV, apart. RPBE has no dispersion term, so can put a state that dispersion binds, as it does a large adsorbed molecule, far too high. The methods' agreement is therefore also counted without it."], "members": [{"member": "Si", "r²SCAN+rVV10": -0.87, "HSE06-D3(BJ)": -0.89, "rev-vdW-DF2": -0.76, "RPBE": 0.43}, {"member": "Sn (monomer)", "note": "Its own record lists a doubt. Its largest rise ends at a product far above its lowest.", "r²SCAN+rVV10": -2.1, "HSE06-D3(BJ)": -2.07, "rev-vdW-DF2": -1.88, "RPBE": -0.02}, {"member": "Ti (monomer)", "note": "Its own record lists a doubt.", "r²SCAN+rVV10": -1.43, "HSE06-D3(BJ)": -1.44, "rev-vdW-DF2": -1.22, "RPBE": 0.39}, {"member": "Zr (monomer)", "r²SCAN+rVV10": -2.08, "HSE06-D3(BJ)": -2.03, "rev-vdW-DF2": -1.79, "RPBE": 0.28}], "agreement": {"margin": 0.03, "all methods but RPBE": {"on_each_member's_sign": {"agree": 4, "disagree": 0}, "on_each_pair's_order": {"agree": 5, "disagree": 0, "too_close_to_tell": 1}}, "all methods": {"on_each_member's_sign": {"agree": 0, "disagree": 3, "too_close_to_tell": 1}, "on_each_pair's_order": {"agree": 5, "disagree": 0, "too_close_to_tell": 1}}, "HSE06-D3(BJ) against r²SCAN+rVV10": {"on_each_member's_sign": {"agree": 4, "disagree": 0}, "on_each_pair's_order": {"agree": 5, "disagree": 0, "too_close_to_tell": 1}, "mean_difference": 0.0125, "mean_absolute_difference_as_percent_of_the_mean_size": 1.7, "mean_absolute_difference_in_changes_between_members_as_percent_of_their_mean_size": 5.8}, "rev-vdW-DF2 against r²SCAN+rVV10": {"on_each_member's_sign": {"agree": 4, "disagree": 0}, "on_each_pair's_order": {"agree": 5, "disagree": 0, "too_close_to_tell": 1}, "mean_difference": 0.208, "mean_absolute_difference_as_percent_of_the_mean_size": 12.8, "mean_absolute_difference_in_changes_between_members_as_percent_of_their_mean_size": 12.7}, "RPBE against r²SCAN+rVV10": {"on_each_member's_sign": {"agree": 0, "disagree": 3, "too_close_to_tell": 1}, "on_each_pair's_order": {"agree": 5, "disagree": 0, "too_close_to_tell": 1}, "mean_difference": 1.89, "mean_absolute_difference_as_percent_of_the_mean_size": 116.7, "mean_absolute_difference_in_changes_between_members_as_percent_of_their_mean_size": 79.3}}}]}